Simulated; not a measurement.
{"formula": "Tm4O4(BO3)Cl", "space_group": "P2_1/c", "property": "point defect", "of": {"defect": "B vacancy"}, "method": {"name": "HSE06 supercell at one k-point, with the atoms held where r²SCAN left them after a search in PBEsol, and corrected for its size", "program": "VASP 6.6.1, with our DFT code for the band gap and the permittivities, and pydefect 0.10.1 for the correction"}, "notes": ["Charges from +3 to −3 were calculated, in a supercell of 104 atoms whose images lie 11.5 Å apart. There, at one mean-value k-point, away from Γ, VASP relaxed 43 defect structures with PBEsol, and then, with r²SCAN, the best at each charge that the defect held. A relaxation stops, often at its first step in the second functional, once it is predicted to gain under 4 meV more in the first or 8 meV in the second, and that gain is counted. One that runs out of steps may have up to 50 meV left. The size correction (after Kumagai and Oba) uses a static permittivity of 9.2 to 12.7 by axis.", "At a charge of −1 or above, the vacancy's holes can bond the anions around it in many ways. So further starting structures brought those anions together, or moved one towards the empty site. The most promising new structures, if any, were also relaxed in r²SCAN, and count where it finds them clearly lower. A still lower one isn't ruled out.", "Only the nearest neighbours are listed, so longer bonds may be left out.", "The remaining notes are on the crystal's structure and ground state.", "Tm is calculated as trivalent, with its 4f electrons held in the core, so their moment and levels are left out. Its PAW file is pslibrary's, regenerated with an added f projector that was set by agreement with VASP.", "Tm's empty 4f level may really lie below the conduction band, and narrow the gap.", "The gap in r²SCAN is usually too narrow, unless a real 4f level lies inside it."], "caution": "Some of these results are doubtful; see the notes after them.", "values": {"host_band_gap_eV": 6.53, "stable_charges": [2, 1, 0, -1, -3], "transition_levels": [{"charges": "+2/+1", "above_valence_band_eV": 0.4, "below_conduction_band_eV": 6.14}, {"charges": "+1/0", "above_valence_band_eV": 1.57, "below_conduction_band_eV": 4.96}, {"charges": "0/-1", "above_valence_band_eV": 2.08, "below_conduction_band_eV": 4.46}, {"charges": "-1/-3", "above_valence_band_eV": 3.07, "below_conduction_band_eV": 3.46}]}, "structure": {"cell": {"a": 8.403, "b": 7.875, "c": 11.953, "beta": 118.92}, "sites": [["Tm", "4e", 0.0677, 0.1403, 0.4184], ["Tm", "4e", 0.0722, 0.6169, 0.4067], ["Tm", "4e", 0.295, 0.1239, 0.7768], ["Tm", "4e", 0.3178, 0.6147, 0.7778], ["B", "4e", 0.3701, 0.1317, 0.0859], ["O", "4e", 0.04, 0.1226, 0.5971], ["O", "4e", 0.0765, 0.6205, 0.5928], ["O", "4e", 0.1809, 0.1176, 0.2825], ["O", "4e", 0.1874, 0.6374, 0.2716], ["O", "4e", 0.2705, 0.1091, 0.9559], ["O", "4e", 0.3869, 0.2072, 0.6334], ["O", "4e", 0.4415, 0.5022, 0.6674], ["Cl", "4e", 0.3802, 0.6552, 0.0293]], "relaxed_in": "r²SCAN", "starting_structure": "a calculated one from the Materials Project"}, "ground_state": {"method": "r²SCAN", "program": "our DFT code", "energy_above_hull_meV_per_atom": 2, "magnetic_order_without_4f_moments": "none"}, "notes_on_the_results": {"notes": ["VASP then ran HSE06 on six of the defect's structures and on the perfect cell, with the atoms held. Those are the states that were stable in r²SCAN or might become so, and the hybrid hasn't tested any other charge. The valence-band top is the perfect cell's highest level, moved by r²SCAN's step from its k-point to the true top, and the gap of 6.5 eV is HSE06's by our DFT code. The 4f electrons of Tm are held in the core, so any band edge, level or trapping that they would bring is left out.", "As the Fermi level rises through the gap, the defect's charge goes from +2 to +1, then 0, then −1, then −3. (+2/+1) lies 0.40 eV above the valence-band top and 6.14 eV below the conduction-band bottom. (+1/0) lies 1.57 eV above the valence-band top and 4.96 eV below the conduction-band bottom. (0/−1) lies 2.08 eV above the valence-band top and 4.46 eV below the conduction-band bottom. (−1/−3) lies 3.07 eV above the valence-band top and 3.46 eV below the conduction-band bottom. It takes more than one electron at once (negative U), and there the charge −2 lies 0.63 eV higher.", "Counting from the valence-band top, the study from r²SCAN's energies, in the same gap, has (+2/+1) at 0.53 eV; (+1/0) at 1.43 eV; (0/−1) at 2.02 eV; (−1/−3) at 2.95 eV.", "At a charge of −3, its 3 nearest O (at first 1.37 Å away) move about 0.35 Å outwards. At a charge of −1, its 3 nearest O (at first 1.37 Å away) move by up to 0.3 Å outwards and 0.1 Å inwards, and two O have formed a bond of 1.45 Å. At a charge of 0, with one unpaired electron and 93% of the atoms' spin on two O, its 3 nearest O (at first 1.37 Å away) move by up to 0.3 Å outwards and 0.1 Å inwards, and two O have formed a bond of 1.32 Å. At a charge of +1, its 3 nearest O (at first 1.37 Å away) move by 0.1 to 0.9 Å inwards, and 3 atoms have between them formed 2 O–O bonds of 1.42 to 1.47 Å. At a charge of +2, with one unpaired electron and 86% of the atoms' spin on three O, one O atom nearby moves 1.1 Å, into the empty site, and then has 2 O at 1.36 Å.", "At a charge of +2, HSE06 leaves a force of 1.5 eV/Å, net of any in the perfect cell, on an atom, so that state might gain up to some tenths of an eV by relaxing.", "In the study in r²SCAN, the last hole at a charge of +2 is bound hardly more deeply, if at all, than one that traps itself in the perfect crystal, which gains 0.88 eV with its self-interaction avoided. So it may belong or pass to the host, and that charge may not be stable. HSE06 often makes so wide a gap too narrow, by a few tenths of an eV or, in the widest, by over 2 eV, so levels may lie further from one edge or both than is given, and one just inside the true gap may be missed."], "on_the_method": {"known_error": "This sort of defect wasn't checked systematically, but donors' levels deeper than 0.1 eV were 0.3 eV from measured ones on average, and anion vacancies' 0.5 eV."}}, "run_times": {"this_property": ["Our DFT code, r²SCAN single point (52 atoms, 18 k-points): 16 s on 16 vCPUs (AMD EPYC).", "Our DFT code, HSE06 single point with band energies (52 atoms, 12 k-points, bands at 1 k-point): 3.5 min on 32 vCPUs (AMD EPYC).", "Our DFT code, r²SCAN single point with band energies (52 atoms, 30 k-points, bands at 4 k-points): 17 s on 16 vCPUs (AMD EPYC).", "Our DFT code, r²SCAN DFPT Γ-point phonons, permittivity and Born charges with their ground state (52 atoms, 18 k-points, 32-point k-mesh for the field's response in a reduced basis): 62 min on 16 vCPUs (AMD EPYC).", "pydefect, finite-size charge corrections, 50 runs: 2 to 4 s each on 4 vCPUs, summing to 2.0 min.", "Its runs, timed or not, include those on the perfect crystal, and the semilocal search for the defect's structures."]}}